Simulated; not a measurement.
{"formula": "NdAuIn", "space_group": "P-62m", "property": "surface energy and work function", "of": {"face": "(1 1 -2 1)", "terminations": ["half a plane of AuIn, with Nd at 0.51 Å beneath it as cut", "half a plane of AuIn, with 2 Au at 1.43 Å beneath it as cut"]}, "method": {"name": "r²SCAN on a slab", "program": "our DFT code", "known_error": "In our r²SCAN tests, work functions were 0.2 eV too low on average and up to 0.7 (37 faces of 16 crystals), and five elements' mean surface energies within 21% of measurement; compounds' are untested."}, "notes": ["The surface stress is rough: in our test on one face of a metal, it went from 0.8 to 1.9 N/m with the mesh and the thickness.", "The cut leaves half of one plane on each side, and a face that ends in a whole plane can have very different values.", "The cut breaks 13.0 Nd–In (3.36 to 3.48 Å), 9.7 Nd–Au (3.14 to 3.20 Å), 7.8 Au–In (2.86 to 2.97 Å) and 1.3 In–In (3.41 Å) bonds per nm², for the two new faces together.", "The slab's two sides differ, so its energy and stress are their means, and any pair of numbers is in the order of the terminations.", "The slab is bare and stoichiometric. A learned potential (PET-OMat) chose its cut and starting positions, from which r²SCAN relaxed it, with its middle held. A reconstruction may have been missed, and no other thickness was tried.", "The values leave out spin–orbit coupling.", "The remaining notes are on the crystal's structure and ground state.", "Nd is calculated as trivalent, with its 4f electrons held in the core, so their moment and levels are left out. Its PAW file is pslibrary's, regenerated with an added f projector that was set by agreement with VASP.", "The ground state's values with spin–orbit coupling are our DFT code's without it, plus the changes that VASP finds in r²SCAN, since our DFT code can't add it with our PAW files that hold 4f electrons in the core."], "caution": "The crystal's structure or ground state is in some doubt; see the notes after the results.", "structure": {"cell": {"a": 7.803, "c": 4.15}, "sites": [["Nd", "3f", 0.4094, 0, 0], ["Au", "1a", 0, 0, 0], ["Au", "2d", "1/3", "2/3", 0.5], ["In", "3g", 0.7478, 0, 0.5]], "relaxed_in": "r²SCAN", "starting_structure": "a measured one from the Crystallography Open Database", "slab": {"atoms": 72, "thickness_A": 11.4, "surface_cell": {"a": 8.84, "b": 17.68, "gamma": 80.2}}}, "values": {"mean_surface_energy_J_per_m2": 1.09, "work_function_eV": [3.69, 3.71], "mean_tensile_surface_stress_averaged_over_directions_N_per_m": 1.0, "outer_atoms_move_out_from_slab_middle_A": [{"Au": -0.15, "In": -0.11}, {"Au": -0.23, "In": -0.01}]}, "ground_state": {"method": "r²SCAN", "program": "our DFT code", "energy_above_hull_meV_per_atom": 0, "magnetic_order_without_4f_moments": "none"}, "notes_on_the_results": {"notes": ["Another cut of this face gives 1.01 J/m², as the mean of its two sides.", "The remaining notes are on the crystal's structure and ground state.", "Learned potentials relaxed some other structures of this formula and put them higher, and DFT didn't calculate them, so one may still be lower."]}, "run_times": {"this_property": ["The learned potential PET-OMat, first guess at the structure, which DFT may not use (9 atoms): 11 s on 4 vCPUs (AMD EPYC).", "The learned potential PET-OMat, screening and relaxations of candidate slabs, 3 runs (at most 112 atoms): from 26 s (1 face) to 2.8 min (10 faces) on 16 vCPUs (AMD EPYC), summing to 3.9 min.", "Our DFT code, r²SCAN relaxation in a fixed cell, 5 runs (cell with vacuum): from 30 s (18 atoms, 45 k-points, 5 steps) to 5.0 min (72 atoms, 15 k-points, 5 steps) on 16 vCPUs, summing to 9.3 min.", "Our DFT code, r²SCAN single point, 3 runs: from 6 s (36 atoms, 49 k-points, cell with vacuum) to 13 s (72 atoms, 28 k-points, cell with vacuum) on one H100 GPU, summing to 28 s.", "Our DFT code, r²SCAN single point, 3 runs (9 atoms): from 31 s (784 k-points) to 5.1 min (1,127 k-points) on 4 vCPUs, summing to 7.7 min.", "Our DFT code, r²SCAN single point, 4 runs: from 36 s (18 atoms, 98 k-points, cell with vacuum) to 90 s (36 atoms, 56 k-points, cell with vacuum) on 16 vCPUs (AMD EPYC), summing to 3.9 min.", "Together these used 5.1 vCPU-hours and 28 s of an H100.", "These runs were for 5 cuts of its faces together."]}}